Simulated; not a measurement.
{"formula": "Ti4CuZn", "space_group": "P4/mmm", "property": "electric field gradients and quadrupole couplings", "method": {"name": "r²SCAN", "program": "dft", "known_error": "In our tests on 74 crystals, 83 quadrupole couplings of various elements lay typically 10% from the measured ones, and within 25% four times in five, though small ones can be far off."}, "notes": ["The gradients are for atoms at rest. Vzz is the tensor's principal value of largest size. A coupling is the size of eQVzz/h, for the isotope's tabulated quadrupole moment Q (Stone, IAEA, INDC(NDS)-0833, 2021). A site's number counts its element's sites in the structure's order."], "caution": "Some of these results are doubtful; see the notes after them.", "structure": {"cell": {"a": 2.949, "c": 10.789}, "sites": [["Ti", "2g", 0, 0, 0.3334], ["Ti", "2h", 0.5, 0.5, 0.1579], ["Cu", "1a", 0, 0, 0], ["Zn", "1d", 0.5, 0.5, 0.5]], "relaxed_in": "r²SCAN", "starting_structure": "a calculated one from the Open Quantum Materials Database"}, "values": {"sites": {"Ti1": {"Vzz_1e21_V_per_m2": 0.56, "asymmetry": 0.0, "isotope": "49Ti", "quadrupole_coupling_size_MHz": 3.37, "highest_NQR_line_MHz": 0.722}, "Ti2": {"Vzz_1e21_V_per_m2": -0.35, "asymmetry": 0.0, "isotope": "49Ti", "quadrupole_coupling_size_MHz": 2.1, "highest_NQR_line_MHz": 0.451}, "Cu": {"Vzz_1e21_V_per_m2": -4.24, "asymmetry": 0.0, "Vzz_axis": "along c", "isotope": "63Cu", "quadrupole_coupling_size_MHz": 22.6, "highest_NQR_line_MHz": 11.3}, "Zn": {"Vzz_1e21_V_per_m2": -1.44, "asymmetry": 0.0, "isotope": "67Zn", "quadrupole_coupling_size_MHz": 4.25, "highest_NQR_line_MHz": 1.27}}}, "ground_state": {"method": "r²SCAN", "program": "dft", "energy_above_hull_meV_per_atom": 1, "magnetic_order": "none"}, "notes_on_the_results": {"notes": ["By Löwdin's projections, Cu's d orbitals hold 9.66 electrons, and dxy + dx²−y² − (dxz + dyz)/2 − dz² is −0.02, with z along the axis of Vzz. These counts move charge from anions to cations, so they compare only between sites with like neighbours, and to about 0.03 electron. A positive imbalance makes Vzz more positive, but uneven p orbitals, which aren't counted, often outweigh it.", "At Ti1, Ti2 and Zn, a coarser mesh of k-points may change the gradient by up to a quarter, or by 0.04 × 10²¹ V/m² where it is small."]}, "run_times": {"this_property": ["r²SCAN single point with electric field gradients (6 atoms, 4,232 k-points): 12 s on 16 vCPUs (AMD EPYC).", "r²SCAN single point with electric field gradients (6 atoms, 1,936 k-points): 16 s on 4 vCPUs (AMD EPYC).", "r²SCAN single point (6 atoms, 972 k-points): 14 s on 4 vCPUs (AMD EPYC).", "Together these used 5.2 vCPU-minutes."]}}